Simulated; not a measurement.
{"material": "amorphous Zn₃₈Ge₃₀W₂₀Ga₁₂ oxide", "nominal_atomic_percent": {"Ga": 4.35, "Ge": 10.87, "O": 63.77, "W": 7.25, "Zn": 13.77}, "how_its_cells_were_made": "The learned potential PET-MAD-S 1.6 cooled 6 melts of about 99 atoms (starting temperature 2900 to 3700 K) at 63 to 82 K/ps, with its pressure corrected to DFT's, to 45% of their starting temperature, and then to 300 K in a few ps. VASP, in r²SCAN+rVV10 without spin, then relaxed each glass's atoms and volume at 0 K. Springs kept the hot anions from pairing. So fast a quench leaves more disorder than a real glass has, and the composition may really crystallise or unmix.", "cell": "Number 3 of 6. One cell's values scatter about the glass's.", "atoms_in_the_cell": {"Ga": 4, "Ge": 10, "O": 64, "W": 8, "Zn": 14}, "structure": {"method": "A learned potential's quench, last relaxed in r²SCAN+rVV10 by our DFT code.", "cubic_cell_side_angstrom": 11.116, "positions_angstrom": {"Ga": [[9.34, 1.27, 9.11], [7.61, 2.73, 0.42], [8.21, 8.49, 2.4], [1.6, 9.75, 7.24]], "Ge": [[6.3, 0.33, 9.78], [2.23, 5.58, 0.9], [10.56, 4.04, 8.0], [3.48, 0.59, 6.5], [6.75, 8.5, 10.66], [6.77, 5.52, 11.02], [10.0, 4.12, 2.15], [10.39, 0.97, 1.03], [5.24, 1.96, 2.57], [10.78, 7.14, 1.72]], "O": [[10.17, 5.77, 5.25], [7.73, 1.44, 10.07], [5.28, 8.27, 9.85], [7.54, 6.9, 5.81], [4.95, 1.48, 9.37], [0.54, 1.41, 2.23], [6.17, 10.67, 8.17], [7.64, 9.86, 9.88], [2.45, 8.13, 8.38], [2.22, 1.21, 10.42], [6.13, 3.36, 7.92], [5.55, 8.73, 4.11], [9.29, 5.26, 7.91], [3.71, 2.11, 1.72], [10.76, 0.04, 4.38], [3.2, 5.18, 2.27], [0.58, 10.3, 8.69], [6.17, 5.84, 1.46], [10.67, 1.27, 10.36], [2.2, 5.56, 7.55], [9.55, 2.73, 1.15], [4.85, 7.9, 6.81], [3.3, 3.59, 9.19], [8.64, 8.22, 8.1], [5.59, 11.04, 0.2], [9.01, 0.19, 1.69], [0.09, 7.55, 3.43], [4.63, 10.92, 5.49], [9.38, 2.72, 8.05], [8.3, 6.88, 3.34], [7.82, 9.89, 3.47], [6.9, 1.9, 1.88], [8.03, 4.33, 10.78], [0.5, 3.55, 6.67], [5.35, 0.26, 3.04], [2.87, 8.25, 4.1], [0.09, 6.97, 9.24], [5.21, 6.08, 4.62], [6.82, 8.84, 1.24], [1.49, 4.0, 0.73], [2.63, 9.63, 10.6], [3.22, 10.53, 7.85], [1.84, 5.81, 4.95], [7.2, 9.46, 6.18], [10.0, 5.63, 1.28], [9.09, 11.08, 7.81], [1.28, 7.05, 1.09], [3.57, 2.26, 6.77], [7.78, 1.21, 4.86], [2.8, 6.05, 10.38], [0.33, 4.09, 3.09], [5.42, 3.33, 3.64], [2.36, 10.69, 3.15], [0.31, 10.47, 0.64], [0.54, 4.32, 9.29], [9.68, 8.37, 1.3], [0.92, 8.39, 6.17], [5.58, 5.24, 9.71], [1.91, 2.34, 4.29], [7.65, 4.33, 5.63], [7.71, 6.98, 10.43], [5.67, 3.14, 11.08], [8.67, 4.24, 3.36], [1.84, 0.06, 5.82]], "W": [[1.35, 10.71, 10.31], [8.52, 5.69, 4.69], [1.42, 7.49, 4.68], [1.22, 0.7, 3.89], [5.08, 3.45, 9.37], [1.79, 6.57, 8.93], [7.86, 9.77, 7.81], [5.82, 7.54, 5.38]], "Zn": [[4.03, 1.11, 0.1], [8.99, 0.29, 3.7], [6.51, 10.89, 4.84], [2.21, 3.27, 2.46], [6.9, 10.85, 1.79], [2.4, 3.6, 7.28], [1.55, 3.02, 10.22], [5.06, 5.15, 2.84], [4.05, 10.02, 3.8], [4.37, 9.03, 8.42], [0.58, 4.23, 4.93], [7.84, 3.98, 7.54], [7.18, 2.89, 4.39], [9.25, 6.73, 9.17]]}}, "density": {"method": "The volume that VASP's r²SCAN+rVV10 gave after the learned potential's quench.", "known_error": "It was 4% from the measured density (root mean square) in 45 oxide glasses and dense films.", "g_per_cm3": 5.34}, "thermal_conductivity": {"method": "Calculated by the harmonic theory of Allen and Feldman, in r²SCAN+rVV10 without spin, by our plane-wave PAW DFT code. That relaxed the cell's atoms again at its volume, to 0.003 eV/Å, and found its force constants by perturbation theory, at 500 eV and Γ. They were interpolated to 4×4×4 wavevectors, with the long-ranged forces of the Born charges. A mode's diffusivity sums its couplings to the others by the heat flux, and we gave that sum's delta function a Gaussian's standard deviation of 1 meV, which is four spacings of the lower half of the modes. The modes have Bose–Einstein statistics, and the structure is frozen at every temperature. Anharmonicity, the long free paths of sound waves, any electrons' heat and a film's interfaces are left out.", "known_error": "It usually reads low, and it failed its check on films. For about 55 bulk oxide glasses at room temperature, it gave a median 0.8 of the measured value, and 0.65 to 1.1 for eight in ten. About a quarter of those were measured as diffusivities, which we multiplied by our own heat capacities. For 19 oxide and nitride films the median was 0.8 too, but that range was 0.5 to 1.6, and it predicted the changes between one laboratory's films no better than assuming none. In–Zn and In–Ga–Zn oxides read 0.45 to 0.75, and no oxide of Hf or Zr could be checked. Other temperatures are nearly unchecked, and the cold values can be much lower still, as Si₃N₄'s was at 100 K.", "at_300_k_w_per_m_k": 0.562, "along_x_y_and_z_at_300_k_w_per_m_k": [0.548, 0.599, 0.538], "by_temperature_w_per_m_k": {"100 K": 0.346, "150 K": 0.436, "200 K": 0.493, "250 K": 0.533, "300 K": 0.562, "400 K": 0.6, "500 K": 0.623, "600 K": 0.637}}, "dielectric_response": {"method": "Perturbation theory in r²SCAN+rVV10 by our DFT code, on a shifted 2×2×2 mesh, with the ions' part from the harmonic modes at Γ. One soft mode can dominate that part in a cell.", "known_error": "These weren't themselves checked against measurements. In 356 oxide cells both constants were a median 2% above those of a method in VASP, whose static constant erred by about 25% against measured oxides. That one was 1.6 to 1.8 times too high for five of nine films with much La or Zr, and only 0.4 to 0.6 of the four highest measured constants, those of Nb₂O₅, SrTa₂O₆, LaLuO₃ and a bismuth borate.", "electronic_dielectric_constant": 3.43, "static_dielectric_constant": 12.9, "mean_born_charges_e": {"Ga": 3.15, "Ge": 3.32, "O": -1.8, "W": 4.66, "Zn": 2.29}}, "run_times": ["r²SCAN+rVV10 relaxation, perturbation theory with a field and Allen–Feldman sums in our DFT code (100 atoms): 670 s on 16 vCPUs (AMD EPYC)."]}